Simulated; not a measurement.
{"formula": "Sr5Ge2N6", "space_group": "C2/c", "property": "point defect", "of": {"defect": "Sr vacancy", "site": ["Sr", "8f", 0.1553, 0.4122, 0.7155]}, "method": {"name": "HSE06 supercell at one k-point, with the atoms held where r²SCAN left them after a search in PBEsol, and corrected for its size", "program": "VASP 6.6.1, with our DFT code for the band gap and the permittivities, and pydefect 0.10.1 for the correction", "known_error": "This sort of defect wasn't checked systematically, but donors' levels deeper than 0.1 eV were 0.3 eV from measured ones on average, and anion vacancies' 0.5 eV; it binds localised holes less deeply than our study in r²SCAN, by up to 2 eV in the widest gaps."}, "notes": ["At a charge of 0 or above, the vacancy's holes can bond the anions around it in many ways. So further starting structures brought those anions together, or moved one towards the empty site. The most promising new structures, if any, were also relaxed in r²SCAN, and count where it finds them clearly lower. A still lower one isn't ruled out.", "The remaining notes are on the crystal's structure and ground state.", "The gap in r²SCAN is typically 20 to 30% too narrow, by our tests."], "caution": "Some of these results are doubtful; see the notes after them.", "values": {"host_band_gap_eV": 2.51, "stable_charges": [0, -1, -2], "further_charges_may_be_stable": true, "transition_levels": [{"charges": "0/-1", "above_valence_band_eV": null, "below_conduction_band_eV": null}, {"charges": "-1/-2", "above_valence_band_eV": 0.7, "below_conduction_band_eV": 1.81}]}, "structure": {"cell": {"a": 10.381, "b": 6.556, "c": 13.561, "beta": 100.17}, "sites": [["Sr", "4e", 0, 0.1215, 0.25], ["Sr", "8f", 0.0581, 0.2344, 0.9968], ["Sr", "8f", 0.1553, 0.4122, 0.7155], ["Ge", "8f", 0.223, 0.3746, 0.4239], ["N", "8f", 0.0564, 0.4613, 0.373], ["N", "8f", 0.1484, 0.0435, 0.6483], ["N", "8f", 0.2169, 0.0744, 0.4364]], "relaxed_in": "r²SCAN", "starting_structure": "a calculated one from the Materials Project"}, "ground_state": {"method": "r²SCAN", "program": "our DFT code", "energy_above_hull_meV_per_atom": 0, "magnetic_order": "none"}, "notes_on_the_results": {"notes": ["Charges from +2 to −2 were calculated, in a supercell of 78 atoms whose images lie 10.4 Å apart. There, at one mean-value k-point, away from Γ, VASP relaxed 35 defect structures with PBEsol, and then, with r²SCAN, the best at each charge that the defect held. A relaxation stops, often at its first step in the second functional, once it is predicted to gain under 4 meV more in the first or 8 meV in the second, and that gain is counted. One that runs out of steps may have up to 50 meV left. The size correction (after Kumagai and Oba) uses a static permittivity of 17 to 37 by axis. Of three sites it is on the one that is lowest at a charge of −2, by 0.01 and 0.26 eV in PBEsol. Its other charges were started only there, and on another site its levels may differ.", "VASP then ran HSE06 on two of the defect's structures and on the perfect cell, with the atoms held. Those are the states that were stable in r²SCAN or might become so, and the hybrid hasn't tested any other charge. The valence-band top is the perfect cell's highest level, moved by r²SCAN's step from its k-point to the true top, and the gap of 2.5 eV is HSE06's by our DFT code.", "As the Fermi level rises through the gap, the defect's charge goes from 0 to −1, then −2. (0/−1) isn't settled: at a charge of 0, a further hole may well be held like the one before it, but this method can't show by how much. (−1/−2) lies 0.70 eV above the valence-band top and 1.81 eV below the conduction-band bottom. It isn't known whether the defect can turn positive.", "Counting from the valence-band top, the study from r²SCAN's energies, in the same gap, has (0/−1) not settled; (−1/−2) at 0.79 eV. That study's energy at a charge of −1 isn't plain r²SCAN's, whose self-interaction tends to spread a carrier. The trapped hole's energy is taken from its orbital, as calculated in the same structure without that carrier.", "At a charge of −2, its 5 nearest N (at first 2.46 to 2.66 Å away) move about 0.15 Å outwards. At a charge of −1, with one unpaired electron and 83% of the atoms' spin on two N, its 5 nearest N (at first 2.46 to 2.66 Å away) move about 0.15 Å outwards.", "With self-interaction taken out, the study in r²SCAN traps a hole 0.79 eV from the valence-band top, at a charge of −1. Methods can differ by half an eV or more on such a carrier, even on one structure.", "HSE06 often makes so wide a gap too narrow, by a few tenths of an eV or, in the widest, by over 2 eV, so levels may lie further from one edge or both than is given, and one just inside the true gap may be missed."]}, "run_times": {"this_property": ["Our DFT code, r²SCAN single point (26 atoms, 24 k-points): 23 s on 4 vCPUs (AMD EPYC).", "Our DFT code, HSE06 single point with band energies (26 atoms, 30 k-points, bands at 3 k-points): 4.0 min on 16 vCPUs (AMD EPYC).", "Our DFT code, r²SCAN single point with band energies (26 atoms, 50 k-points, bands at 4 k-points): 26 s on 16 vCPUs (Intel Xeon).", "Our DFT code, r²SCAN DFPT Γ-point phonons, permittivity and Born charges with their ground state (26 atoms, 32 k-points, further k-points of its own for the field's response): 2.4 min on 16 vCPUs (AMD EPYC).", "Our DFT code, r²SCAN DFPT Γ-point phonons with their ground state (26 atoms, 147 k-points): 4.1 min on 16 vCPUs (AMD EPYC).", "pydefect, finite-size charge corrections, 40 runs: 2 to 7 s each on 4 vCPUs (AMD EPYC), summing to 1.9 min.", "Its runs, timed or not, include those on the perfect crystal, and the semilocal search for the defect's structures."]}}